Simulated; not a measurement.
{"formula": "Ca2AgWO6", "space_group": "P1", "property": "relaxed structure and formation energy", "method": {"name": "r²SCAN", "program": "dft", "known_error": "On oxides and halides in our tests, it missed measured formation enthalpies by 0.07 eV per atom and volumes by 1% on average. Its competing phases and elements may have used any of our builds. Put on one zero, their energies agreed within 0.13 meV per atom in nine of ten, but about one magnetic run in fifty ended in another state."}, "notes": ["A learned potential took the relaxation's first steps, and DFT finished it. No distortion of lower symmetry was looked for, except any that an order of spins or orbitals brings, so the crystal may be unstable against one.", "The values with spin–orbit coupling rest on a further run, with no atom moved and the spins started along c. All the others leave it out.", "The hull is built from a list of measured and predicted phases of these elements, in the same method. Most of those were relaxed by a learned potential and then loosely by DFT, which in a few left the potential's cell as it was.", "In our tests the cohesive energies of 22 transition metals missed by 0.4 eV per atom on average, and a compound carries its elements' errors in proportion.", "A label such as Ca1 counts that element's sites, in the structure's order.", "The formation energy is relative to fcc Ag, fcc Ca, bcc W and O₂ molecules.", "The relaxed crystal is itself among the listed phases, one from the Materials Project.", "Its gap is called direct or indirect in the zone of the magnetic cell, which is twice as large as the crystal's primitive cell and folds its bands.", "r²SCAN can choose the wrong magnetic order, or give one to a crystal that really has none."], "caution": "Some of these results are doubtful; see the notes after them.", "structure": {"cell": {"a": 5.46, "b": 5.65, "c": 5.755, "alpha": 118, "beta": 118.6, "gamma": 90.07}, "sites": [["Ag", "1a", 0, 0, 0], ["Ca", "1a", 0.2634, 0.822, 0.5456], ["Ca", "1a", 0.7697, 0.3271, 0.5391], ["W", "1a", 0.4893, 0.479, 0.9805], ["O", "1a", 0.1302, 0.196, 0.8239], ["O", "1a", 0.236, 0.6857, 0.8613], ["O", "1a", 0.3808, 0.2267, 0.556], ["O", "1a", 0.5707, 0.6442, 0.3855], ["O", "1a", 0.695, 0.2116, 0.0655], ["O", "1a", 0.8194, 0.6913, 0.0699]], "relaxed_in": "r²SCAN", "before_relaxation": {"source": "a calculated one from the Materials Project", "space_group": "P1", "cell": {"a": 5.544, "b": 5.803, "c": 5.805, "alpha": 117.39, "beta": 118.52, "gamma": 90.05}, "sites": [["Ag", "1a", 0, 0, 0], ["Ca", "1a", 0.2639, 0.824, 0.5439], ["Ca", "1a", 0.7721, 0.3374, 0.5454], ["W", "1a", 0.4825, 0.4654, 0.9703], ["O", "1a", 0.1241, 0.1865, 0.8079], ["O", "1a", 0.2282, 0.6687, 0.841], ["O", "1a", 0.3853, 0.2175, 0.5495], ["O", "1a", 0.5535, 0.6287, 0.374], ["O", "1a", 0.6869, 0.2031, 0.0634], ["O", "1a", 0.8174, 0.677, 0.066]]}}, "values": {"formation_energy_eV_per_atom": -2.333, "energy_above_hull_meV_per_atom": 101, "cohesive_energy_eV_per_atom": 5.54, "band_gap_eV": 0.66, "gap_is_direct": false, "least_direct_gap_eV": 0.76, "density_g_per_cm3": 5.9, "volume_Å3_per_atom": 13.16, "magnetic_order": "antiferromagnetic", "kind_of_order_is_decided_in_this_method": true, "net_moment_μB_per_formula_unit": 0.0, "formation_energy_with_spin_orbit_eV_per_atom": -2.328, "band_gap_with_spin_orbit_eV": 0.65, "dimensions_of_bonding": 3, "is_polar": true, "nearest_neighbours_Å": {"W–O": 1.86, "Ag–O": 2.12, "Ca–O": 2.26}, "neighbours": {"Ag": "6 O at 2.12 to 2.72 Å [AgO₆ octahedron, uneven bonds, angles 81 to 107°]", "Ca1 and Ca2": "6 O at 2.26 to 2.63 Å", "W": "6 O at 1.86 to 2.04 Å [WO₆ octahedron, angles 80 to 99°]", "O1, O2 and O5": "1 W at 1.90 to 2.04 Å, 1 Ag at 2.12 to 2.26 Å and 2 Ca at 2.27 to 2.53 Å", "O3 and O4": "1 W at 1.86 to 1.92 Å, 2 Ca at 2.26 to 2.40 Å and 1 Ag at 2.44 to 2.72 Å", "O6": "1 W at 1.87 Å, 1 Ag at 2.28 Å and 2 Ca at 2.38 and 2.63 Å"}, "shortest_distances_of_other_pairs_Å": {"Ca–W": 3.14, "Ag–Ca": 3.22, "Ca–Ca": 3.86, "Ag–W": 3.88}, "lowest_mixture_of_other_formulas": [{"formula": "CaWO4", "space_group": "I4_1/a", "share_of_atoms": 0.386, "formation_energy_eV_per_atom": -2.876, "structure_is_from": "the Materials Project"}, {"formula": "Ca3WO6", "space_group": "R-3", "share_of_atoms": 0.357, "formation_energy_eV_per_atom": -3.067, "structure_is_from": "the Materials Project"}, {"formula": "CaAg2O4", "space_group": "I4_1/a", "share_of_atoms": 0.2, "formation_energy_eV_per_atom": -1.112, "structure_is_from": "the Materials Project"}, {"formula": "Ag3O", "space_group": "P-31m", "share_of_atoms": 0.057, "formation_energy_eV_per_atom": -0.128, "structure_is_from": "the Materials Project"}], "energy_above_that_mixture_meV_per_atom": 101}, "notes_on_the_results": {"notes": ["Through its 6 O, Ag shares a face with 1 Ca, edges with 3 Ca, and corners with 3 Ca and 6 W. Through its 6 O, Ca1 shares a face with 1 W, edges with 3 Ag, and corners with 6 Ca (Ca–O–Ca 107 to 123°) and 3 W. Through its 6 O, Ca2 shares a face with 1 Ag, edges with 3 W, and corners with 3 Ag and 6 Ca (Ca–O–Ca 107 to 123°). Through its 6 O, W shares a face with 1 Ca, edges with 3 Ca, and corners with 6 Ag and 3 Ca.", "Another structure of this formula, one from the Materials Project in space group P2_1/c, lies 24 meV per atom below the crystal. That structure has a formation energy of −2.357 eV per atom and 12.5 Å³ per atom, and is listed with 20 atoms in its primitive cell. On its own mesh of k-points, that structure's gap is 0.3 eV in r²SCAN (a full calculation may find another magnetic order, and a gap that differs by about 1 eV).", "The Ca₃WO₆ in the mixture lies 8 meV per atom below a measured form, which is in space group P2_1/c (COD 1563081).", "Without a U, the gap in r²SCAN of a compound with moments on an open d shell can be several times too narrow."]}, "run_times": {"relaxation_and_ground_state": ["The learned potential PET-MAD, first guess at the structure, which DFT may not use (10 atoms): 13 s on 4 vCPUs (Intel Xeon).", "r²SCAN single point, 2 runs (10 atoms): 13 s (5×5×5 k-mesh, light settings) and 22 s (80 k-points, spin-polarised) on 4 vCPUs (AMD EPYC).", "r²SCAN single point, 19 runs (spin-polarised): from 8 s (10 atoms, 120 k-points, light settings) to 33 s (20 atoms, 168 k-points) on 16 vCPUs (AMD EPYC), summing to 4.9 min.", "r²SCAN relaxation, 2 runs (spin-polarised): 28 s (10 atoms, 150 k-points, 8 steps) and 60 s (20 atoms, 90 k-points, 7 steps) on 16 vCPUs (AMD EPYC).", "r²SCAN single point with band energies, 3 runs (20 atoms, spin-polarised): from 20 s (60 k-points, bands at 16 k-points) to 78 s (168 k-points, bands at 276 k-points) on 16 vCPUs (AMD EPYC), summing to 2.5 min.", "r²SCAN+SOC single point with band energies (20 atoms, 60 k-points, bands at 16 k-points): 40 s on 16 vCPUs (AMD EPYC).", "Together these used 2.6 vCPU-hours."]}}